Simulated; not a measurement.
{"formula": "Cu2CdSnS4", "space_group": "Pmn2_1", "property": "point defect", "of": {"defect": "F on S's site", "site": ["S", "2a", 0, 0.3235, 0.8981]}, "method": {"name": "HSE06 supercell at one k-point, with the atoms held where r²SCAN left them after a search in PBEsol, and corrected for its size", "program": "VASP 6.6.1, with our DFT code for the band gap and the permittivities, our DFT code for the step to the valence-band top, and pydefect 0.10.1 for the correction", "known_error": "Twenty donors' levels were 0.13 eV from measured ones on average, but the eight deeper than 0.1 eV were 0.3 off and the worst 1.2. Any check of this hybrid's levels against measurement, here or in the notes, used r²SCAN's step from the supercell's highest filled level to the valence-band top. None was repeated with the hybrid's own step, which is used here. That step is calculated in our DFT code, and is taken to be the same in VASP."}, "notes": ["Charges from +1 to −1 were calculated, in a supercell of 64 atoms whose images lie 12.2 Å apart. There, at one mean-value k-point, away from Γ, VASP relaxed 13 defect structures with PBEsol, and then, with r²SCAN, the best at each charge that the defect held. A relaxation stops, often at its first step in the second functional, once it is predicted to gain under 4 meV more in the first or 8 meV in the second, and that gain is counted. One that runs out of steps may have up to 50 meV left. The size correction (after Kumagai and Oba) uses a static permittivity of 10.8 to 11.8 by axis, from our DFT code's perturbation theory with r²SCAN. That functional gives this crystal a direct gap of only 0.33 eV, so the permittivity is a rough one, from a coarse k-mesh that avoids the points of high symmetry. Of three sites it is on the one that is lowest at a charge of +1, by 0.02 and 0.20 eV in PBEsol. Its other charges were started only there, and on another site its levels may differ.", "Only the nearest neighbours are listed, so longer bonds may be left out.", "The remaining notes are on the crystal's structure and ground state.", "r²SCAN puts Cu's and Ag's filled d levels too high, so such a compound's gap is typically 0.6 to 1.1 eV too narrow, and can close."], "caution": "Some of these results are doubtful; see the notes after them.", "structure": {"cell": {"a": 7.853, "b": 6.719, "c": 6.43}, "sites": [["Cu", "4b", 0.2504, 0.1677, 0], ["Cd", "2a", 0, 0.3335, 0.5015], ["Sn", "2a", 0, 0.6737, 0.9994], ["S", "2a", 0, 0.3235, 0.8981], ["S", "2a", 0, 0.6951, 0.3787], ["S", "4b", 0.257, 0.1477, 0.3573]], "relaxed_in": "r²SCAN", "starting_structure": "a guess, made by putting other elements into a known structure and scaling its cell"}, "values": {"host_band_gap_eV": 1.13, "stable_charges": [1, -1], "transition_levels": [{"charges": "+1/-1", "above_valence_band_eV": 0.97, "below_conduction_band_eV": 0.16}]}, "ground_state": {"method": "r²SCAN", "program": "our DFT code", "energy_above_hull_meV_per_atom": 9, "magnetic_order": "none"}, "notes_on_the_results": {"notes": ["VASP then ran HSE06 on four of the defect's structures and on the perfect cell, with the atoms held. Those are the states that were stable in r²SCAN or might become so, and the hybrid hasn't tested any other charge. The valence-band top is the perfect cell's highest level, moved by HSE06's own step from its k-point to the true top, and the gap of 1.1 eV is HSE06's by our DFT code. These values leave out spin–orbit coupling, which narrows the ground state's gap by 0.02 eV. The step from the perfect cell's highest filled level to the valence-band top is 0.16 eV, by two HSE06 runs in our DFT code on r²SCAN's structures: the perfect supercell at its one k-point, and the crystal's own cell on a k-mesh. Having only one k-point shifts that level, usually downwards through the exact exchange, and counting the step from it cancels that error.", "As the Fermi level rises through the gap, the defect's charge goes from +1 to −1. (+1/−1) lies 0.97 eV above the valence-band top and 0.16 eV below the conduction-band bottom. It takes more than one electron at once (negative U), and there the charge 0 lies 0.12 eV higher.", "Counting from the valence-band top, the study from r²SCAN's energies, in the same gap, has (+1/0) at 0.91 eV; (0/−1) at 0.96 eV. That study's energy at a charge of 0 isn't plain r²SCAN's, whose self-interaction tends to spread a carrier. The trapped electron's energy is taken from its orbital, as calculated in the same structure without that carrier. Not all of that study's levels are settled.", "At a charge of +1, it has 1 Sn at 2.04 Å and 1 Cd at 2.35 Å, where S had 2 Cu at 2.32 Å, 1 Sn at 2.44 Å and 1 Cd at 2.55 Å (of which 2 Cu are now 3.42 to 3.47 Å away), and lies 0.8 Å off the site. At a charge of −1, it has 1 Cd at 2.17 Å, 1 Cu at 2.19 Å and 1 Sn at 2.56 Å, where S had 2 Cu at 2.32 Å, 1 Sn at 2.44 Å and 1 Cd at 2.55 Å (of which 1 Cu is now 3.77 Å away), and lies 1.1 Å off the site.", "Another form of this crystal is 3 meV per atom lower, so this one may be unstable to a distortion that this supercell can't hold."]}, "run_times": {"this_property": ["Our DFT code, r²SCAN single point (16 atoms, 36 k-points): 21 s on 4 vCPUs (Intel Xeon).", "Our DFT code, HSE06 single point with band energies (16 atoms, 54 k-points, bands at 1 k-point): 5.2 min on 16 vCPUs (Intel Xeon).", "Our DFT code, r²SCAN single point with band energies (16 atoms, 64 k-points, bands at 4 k-points): 25 s on 4 vCPUs (Intel Xeon).", "Our DFT code, r²SCAN DFPT permittivity and Born charges with their ground state (16 atoms, 36 k-points): 6.5 min on 16 vCPUs (Intel Xeon).", "Our DFT code, r²SCAN DFPT Γ-point phonons with their ground state (16 atoms, 36 k-points): 57 min on 16 vCPUs (Intel Xeon).", "pydefect, finite-size charge corrections, 19 runs: 2 s each on 4 vCPUs, summing to 38 s.", "Our DFT code, HSE06 single point of the perfect supercell for the step to the valence-band top (64 atoms, 1 k-point): 35 s on 16 vCPUs (Intel Xeon).", "Our DFT code, HSE06 single point with band edges for the step to the valence-band top (16 atoms, 64 k-points): 74 s on 16 vCPUs (Intel Xeon).", "Its runs, timed or not, include those on the perfect crystal, and the semilocal search for the defect's structures."]}}